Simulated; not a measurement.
{"formula": "AgAuCl4", "space_group": "C2/c", "property": "Bader charges", "method": {"name": "r²SCAN+rVV10, with Bader's analysis of the density", "program": "our DFT code", "known_error": "In our tests on over 100 crystals, our DFT code's and VASP's mean charges of an element differed by 0.01 e in the median, and by about 0.3 e at most, in perchlorates, where our DFT code's match a calculation with all the electrons."}, "notes": ["A Bader charge is not an oxidation state: in a salt it's usually smaller, and in an alloy it also counts how the atoms share the space.", "Our own script averages the atoms' charges, and gives any maximum of the density on a bond between two like atoms of a non-metal or metalloid to those atoms.", "The values leave out spin–orbit coupling.", "The remaining notes are on the crystal's structure and ground state.", "r²SCAN+rVV10 puts Cu's and Ag's filled d levels too high, so such a compound's gap is typically 1 to 2 eV too narrow, and can close."], "structure": {"cell": {"a": 12.405, "b": 4.024, "c": 13.041, "beta": 117.84}, "sites": [["Ag", "4e", 0, 0.4836, 0.25], ["Au", "4a", 0, 0, 0], ["Cl", "8f", 0.1206, 0.016, 0.4087], ["Cl", "8f", 0.1404, 0.3197, 0.6502]], "relaxed_in": "r²SCAN+rVV10", "starting_structure": "a measured one from the Crystallography Open Database"}, "values": {"mean_charges_e": {"Ag": 0.63, "Au": 0.84, "Cl": -0.37}, "mean_basin_volumes_Å3": {"Ag": 20.0, "Au": 19.1, "Cl": 26.2}}, "ground_state": {"method": "r²SCAN+rVV10", "program": "our DFT code", "energy_above_hull_meV_per_atom": 0, "magnetic_order": "none"}, "run_times": {"this_property": ["Our DFT code, r²SCAN+rVV10 single point with Bader charges (12 atoms, 162 k-points): 12 s on 16 vCPUs (AMD EPYC)."]}}